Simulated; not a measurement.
{"title": "La dissolved in Ta", "series": ["Guests in Ta, on the host's site", "La in elemental metals, on the host's site"], "method": "Plane-wave PAW DFT in our DFT code, in a neutral periodic cell of the ideal crystal, of fixed size, at 0 K, with no zero-point energy or spin–orbit coupling. The learned potential PET-OMat-S 1.0 proposed starting structures, and gives none of the values. r²SCAN relaxed them with quicker settings: a 2×2×2 k-mesh, a smearing of 0.2 eV, coarser grids, larger cores for a host's late metals, and plane waves that fade out around 390 eV. r²SCAN's energies are single points at those structures, on a 5×5×5 mesh (interpolated from a coarser one) with that cutoff at 390 eV and a search for lower electronic and magnetic states, and are extrapolated from a smearing of 0.1 eV to none. PBEsol, RPBE and optB86b-vdW gave single points on the coarse mesh, with spin only where r²SCAN has moments and with those structures stretched to each one's own lattice, and take r²SCAN's correction for the mesh. Tantalum has 13 valence electrons.", "definitions": "A solution energy is that of putting one guest atom in the crystal, and is positive where that costs energy. The guest comes from double hexagonal close-packed La. A removed host atom joins the host. A relaxation volume is by how much the defect would swell a free crystal, from the cell's pressure. The strain energy is roughly what that swelling would take off the solution energy, and hasn't been taken off. A route's highest saddle includes the making of any vacancy, and so is its activation energy in equilibrium, along its easiest direction. Routes and sites that aren't listed aren't compared, and may be lower.", "known_errors": "These solution energies haven't been checked against measurements. In metals, solutes' activation energies by vacancies were on average 6% off the measured ones, and their differences 74%. That misses our mark for the differences. In tests, a final mesh 1.6 times as dense moved 9 solution energies by 0.03 eV on average (0.9% of their size, and 0.06 eV at most). Cells of twice the size moved 15 solution energies by 0.05 eV on average (1.4% of their size, and 0.19 eV at most). VASP in our DFT code's place moved 9 solution energies by 0.01 eV on average (0.3% of their size, and 0.03 eV at most).", "host": {"name": "Ta", "structure": "body-centred cubic", "space_group": "Im-3m (229)", "r²SCAN lattice constants, Å": [3.305, 3.305, 3.305], "r²SCAN bulk modulus, GPa": 201, "supercell": "108 sites, at least 14.02 Å from their images"}, "sites": {"on the Ta site": {"solution energy, eV": {"r²SCAN": 2.39, "PBEsol": 2.2, "RPBE": 2.38, "optB86b-vdW": 2.25}, "agreement": "r²SCAN, PBEsol, RPBE and optB86b-vdW put it from 2.20 to 2.39 eV, a spread of 8% of r²SCAN's value.", "in r²SCAN": {"guest's nearest atoms' distances, Å": {"Ta": [2.95, 2.95, 2.95, 2.95, 2.95, 2.95, 2.95, 2.95, 3.33, 3.33, 3.35, 3.35, 3.36, 3.36]}, "guest's Bader charge, e": 0.14, "guest's Bader volume, Å³": 20.8, "guest's moment, μB": 0.0, "relaxation volume, Å³": 8.1, "those distances in the perfect crystal, Å": {"Ta": [2.86, 2.86, 2.86, 2.86, 2.86, 2.86, 2.86, 2.86, 3.31, 3.31, 3.31, 3.31, 3.31, 3.31]}, "guest's distance from the site, Å": 0.01, "largest move of a host atom, Å": 0.09, "strain energy of the fixed cell, eV": 0.02, "atoms around the guest (x y z from it, Å)": "Ta -1.69 -1.70 -1.71; Ta -1.69 -1.70 1.71; Ta 1.70 -1.70 -1.71; Ta 1.70 -1.70 1.71; Ta -1.69 1.71 -1.71; Ta -1.69 1.71 1.71; Ta 1.70 1.71 -1.71; Ta 1.70 1.71 1.71; Ta -3.33 0.01 0.00; Ta 3.33 0.01 0.00; Ta 0.00 -3.35 0.00; Ta 0.00 0.01 -3.35; Ta 0.00 0.01 3.36; Ta 0.00 3.36 0.00"}}}, "compared": {"each route's highest saddle over the guest on its lowest site, eV": {"by vacancies": {"r²SCAN": 3.27, "PBEsol": 3.4, "RPBE": 3.0, "optB86b-vdW": 3.28}}}, "run_times": ["r²SCAN relaxation of the perfect supercell, in our DFT code (108 atoms): 93 s on 16 vCPUs (AMD EPYC).", "r²SCAN single points at the full cutoff, on the fine mesh with a search for lower electronic states, and on the coarse mesh, in our DFT code (108 atoms): 811 s on 16 vCPUs (AMD EPYC).", "single points in PBEsol, RPBE, optB86b-vdW, in our DFT code (108 atoms): 147 s on 8 vCPUs (AMD EPYC).", "relaxations of a reference crystal or molecule in each functional, in our DFT code, 4 runs (1 to 4 atoms): 5 to 21 s each on 8 vCPUs (AMD EPYC).", "a search for single sites' forms with the learned potential PET-OMat-S 1.0, which only proposes structures (108 atoms): 66 s on 4 vCPUs (AMD EPYC).", "r²SCAN relaxations of one site, in our DFT code (108 atoms): 148 s on 8 vCPUs (AMD EPYC 9755).", "r²SCAN single points at the full cutoff, on the fine mesh with a search for lower electronic states, and on the coarse mesh, in our DFT code (108 atoms): 43 s on one H100.", "single points in PBEsol, RPBE, optB86b-vdW, in our DFT code (108 atoms): 13 s on one H100."]}